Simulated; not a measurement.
{"material": "A free film of polar orthorhombic (Pca2₁) Hf0.5Zr0.5O2 with (001) faces, 6 layers of cations thick, at -3% biaxial strain, with 1 × (OH⁻ added on the polarisation's positive face and H⁺ added on its negative one) in the cell", "series": ["A free film of polar orthorhombic (Pca2₁) Hf0.5Zr0.5O2 with (001) faces, 6 layers of cations thick, with 1 × (OH⁻ added on the polarisation's positive face and H⁺ added on its negative one) in the cell. What changes is the strain.", "A free film of polar orthorhombic (Pca2₁) Hf0.5Zr0.5O2 with (001) faces, 6 layers of cations thick, at -3% biaxial strain. What changes is what cancels the polarisation's bound charge.", "A free film of a compound in the phase polar orthorhombic (Pca2₁) with (001) faces, 6 layers of cations thick, at -3% biaxial strain, with 1 × (OH⁻ added on the polarisation's positive face and H⁺ added on its negative one) in the cell. What changes is the compound."], "method": "Plane-wave PAW DFT in VASP 6.6.1, with static nuclei and a 600 eV cutoff, on a neutral periodic film of Hf6Zr6O25H2 with 14 Å of vacuum and a dipole correction. It was cut from the crystal's r²SCAN+rVV10 structure (indexed on a cell of 5.249, 5.038 and 5.061 Å at 90.0°, 90.0° and 90.0°), with a face of 4.887 × 5.091 Å at 90.0°. Hf and Zr fill alternate planes, which cross the film. Energies are on a 2×2 k-mesh that is shifted off Γ. Levels are on a 2×2 one with Γ, which can miss a band's edge, and so are HSE06's energies, as differences from r²SCAN+rVV10's. One-shot HSE06 is HSE06's energy and levels on r²SCAN+rVV10's orbitals, without self-consistency. There is no vibrational energy, substrate or electrode. The learned potential PET-MAD, with an electrostatic term of ours, relaxed 792 arrangements of a face on 1 cut of the crystal, with the inside held, and then 48 whole films. It also relaxed 5 starts made from the forms that like films take at another thickness or strain, in a smaller cell or in a like compound, or from its own with Hf and Zr exchanged. With steps from PET-MAD, r²SCAN+rVV10 relaxed 3 structures, and this is the lowest that keeps the phase. The others ended +0.00 and +0.02 eV from it. No larger cell was searched, and no other phase unless this film or a like one fell into it. Every atom was free, with no symmetry. The other functionals' values are single points on that structure and on its crystal's. By our own marks, a film keeps its phase if at most a twentieth of its middle layers' bonds break, as few are new, and as vectors they lie within 0.35 Å of the crystal's on average. A bond that moves by over 1.2 Å counts as broken.", "known_errors": ["We have no measured energy for this sort of ending.", "The crystals' ionisation energies in HSE06, one-shot or self-consistent, against 9 from photoemission on oxides and GaN: 7% off on average (our mark is 10%), and 3 are too large in size; the changes between them are 71% off (mark 50%), and 24 of 27 go the right way. This missed our marks.", "A search with twice the effort, from another seed, found a lower form, by over 0.02 J/m², in 3 of 34 films with an ending or moved ions that keep their phase. The largest gain was 0.09 J/m², or 8% of their mean surface energy.", "The records give the forms so found, but a film with no such start may have missed as much.", "With hydrogen on the faces, the levels depend on which of several nearly tied arrangements is lowest. In 33 of our first 94 watered films with several forms, those within 0.1 eV of each other differed by over 0.5 eV in the vacuum's step, and by up to 1.9 eV, or 30% of an ionisation energy.", "In PBEsol, Quantum ESPRESSO's energies for each area differ from VASP's by 1.1% on average, in 82 of our bare films.", "On average over the 306 of our bare Hf0.5Zr0.5O2 films that had both, one-shot HSE06 differs from self-consistent HSE06 by 0.2% in the energy for each area, +0.05 eV (+0.6%) in the ionisation energy and +0.13 eV (+2.4%) in the gap."], "doubts": ["Some of these results are doubtful; see the notes after them."], "thickness_at_the_crystal's_density_nm": 1.55, "r²SCAN+rVV10_phase": "Of the 42 bonds that its middle has as cut, it has broken 0, and it has made 0 new. As vectors they lie 0.03 Å from the crystal's. The coordination there is 6.8. So it keeps its phase.", "energies": {"about": "The film's energy over that of its crystal under the same strain and the gases, for the area of its two faces, so it's their mean. The cell takes up 1 H2O, as free molecules at 0 K.", "surface_energy_J_per_m2": {"r²SCAN+rVV10": 1.486, "r²SCAN": 1.281, "PBEsol": 1.195, "LDA": 1.311, "one-shot HSE06": 1.219, "HSE06": 1.215, "spread_as_percent_of_the_main_value": 20}, "the_compound's_usual_phase": "monoclinic (P2₁/c)", "the_film's_energy_over_that_phase's_crystal_and_the_gases_meV_per_cation": {"r²SCAN+rVV10": 521.5, "r²SCAN": 497.5, "PBEsol": 450.6, "LDA": 426.2, "one-shot HSE06": 476.4, "HSE06": 475.6}, "its_own_crystal's_part_of_that_meV_per_cation": {"r²SCAN+rVV10": 136.7, "r²SCAN": 165.9, "PBEsol": 141.2, "LDA": 86.9, "one-shot HSE06": 160.8, "HSE06": 161.2}, "energy_of_the_change_from_the_bare_film_eV": {"for": "each pair of charges", "r²SCAN+rVV10": -0.463, "r²SCAN": -0.065, "PBEsol": -0.286, "LDA": -1.098, "one-shot HSE06": 0.211, "HSE06": 0.207, "methods_agree_on_the_sign": "no"}}, "r²SCAN+rVV10_stress": {"about": "The film's stress beyond its crystal's, as the mean of its two faces. It's positive where a face would shrink, and x is along the cell's first axis.", "surface_stress_N_per_m": {"xx": 3.58, "yy": 0.43, "xy": -1.75}, "the_crystal's_own_GPa": {"xx": -15.29, "yy": -16.8, "xy": -0.21}}, "r²SCAN+rVV10_polarisation": {"the_crystal's_bound_charge_by_formal_charges": "0.96 e on each face of the cell (62 μC/cm²), positive on the bottom", "opposite_charge_of_the_moved_ions_e": 1, "cations'_mean_shift_against_the_anions_along_x_y_and_the_normal_A": {"in_the_crystal": [0.0, 0.0, -0.31], "in_the_film's_middle": [0.005, 0.0, -0.317]}, "about_that_shift": "The film's is the crystal's, plus the mean change in each middle cation's offset from the centre of the 8 anions that are its nearest in the unstrained crystal.", "that_shift_in_the_middle_along_the_crystal's_as_percent_of_it": 102}, "levels_eV": {"the_top's_vacuum_over_the_bottom's": {"r²SCAN+rVV10": 0.66, "r²SCAN": 0.66, "PBEsol": 0.62, "LDA": 0.62, "HSE06": 0.59}, "about_the_edges": "Against the vacuum beside each face. The film's own edges are its last filled and first empty levels, wherever in the film they lie. The crystal's edges are those of the bulk, placed by the mean potential at the middle layers' cations, so they leave out surface states and confinement.", "the_film's_own_edges": {"r²SCAN+rVV10": {"top": {"ionisation_energy": 6.65, "electron_affinity": 3.44}, "bottom": {"ionisation_energy": 6.02, "electron_affinity": 2.81}, "gap": 3.21}, "one-shot HSE06": {"top": {"ionisation_energy": 7.43, "electron_affinity": 2.97}, "bottom": {"ionisation_energy": 6.8, "electron_affinity": 2.34}, "gap": 4.46}, "HSE06": {"top": {"ionisation_energy": 7.4, "electron_affinity": 2.97}, "bottom": {"ionisation_energy": 6.81, "electron_affinity": 2.38}, "gap": 4.43}}, "the_crystal's_edges": {"r²SCAN+rVV10": {"top": {"ionisation_energy": 7.3, "electron_affinity": 2.78}, "bottom": {"ionisation_energy": 6.67, "electron_affinity": 2.15}, "gap": 4.51}, "one-shot HSE06": {"top": {"ionisation_energy": 8.06, "electron_affinity": 2.31}, "bottom": {"ionisation_energy": 7.43, "electron_affinity": 1.68}, "gap": 5.75}, "HSE06": {"top": {"ionisation_energy": 8.01, "electron_affinity": 2.35}, "bottom": {"ionisation_energy": 7.42, "electron_affinity": 1.76}, "gap": 5.66}}}, "r²SCAN+rVV10_structure": {"about": "Coordinations are Hoppe's effective ones, with their weighted bond lengths. An anion's charge is Bader's, with its hydrogens'. A face's anions are those down to 1.2 Å under its outer layer of cations.", "space_group_within_0.05_A": "P1", "its_cut_leaves_two_like_faces": false, "the_crystal": {"coordination": 6.8, "bond_A": 2.114, "bader_charge_e": 2.66, "anions": ["4 O on 3 cations at 2.09 Å, -1.32 e", "4 O on 4 cations at 2.15 Å, -1.34 e"]}, "layers_of_cations_from_the_top": {"coordination": [5.8, 6.6, 6.8, 6.8, 6.7, 5.6], "bond_A": [2.084, 2.114, 2.115, 2.115, 2.117, 2.073], "bader_charge_e": [2.62, 2.66, 2.66, 2.66, 2.66, 2.62]}, "spacings_between_them_A": [2.571, 2.594, 2.58, 2.58, 2.509], "their_changes_from_the_crystal's_percent": [-0.5, 0.4, -0.2, -0.2, -2.9], "each_face's_anions_and_any_foreign_ones_inside": {"top": ["1 O on 2 cations at 1.99 Å, -1.24 e", "2 O on 3 cations at 2.15 Å, -1.35 e", "1 OH on 2 cations at 2.16 Å, -0.68 e"], "bottom": ["2 O on 2 cations at 1.99 Å, -1.28 e", "1 O on 4 cations at 2.18 Å, -1.35 e", "1 OH on 2 cations at 2.20 Å, -0.70 e"]}, "cell_A": [[4.887, 0.0, 0.0], [-0.002, 5.091, 0.0], [0.0, 0.0, 30.1]], "fractional_positions": {"H": "0.3845 0.1164 0.7674; 0.7116 0.9100 0.2326", "O": "0.4548 0.2650 0.7510; 0.5191 0.7798 0.7456; 0.9155 0.3772 0.6899; 0.0659 0.8726 0.6839; 0.4479 0.2443 0.6624; 0.5423 0.7478 0.6607; 0.0811 0.6253 0.5982; 0.9183 0.1252 0.5979; 0.4511 0.2566 0.5771; 0.5473 0.7593 0.5768; 0.9150 0.3762 0.5130; 0.0765 0.8761 0.5120; 0.5463 0.7441 0.4911; 0.4502 0.2402 0.4907; 0.9153 0.1196 0.4278; 0.0856 0.6210 0.4272; 0.5479 0.7585 0.4057; 0.4484 0.2548 0.4040; 0.9082 0.3867 0.3456; 0.0977 0.8964 0.3447; 0.5654 0.7499 0.3214; 0.4659 0.2422 0.3146; 0.1306 0.5918 0.2727; 0.9221 0.1281 0.2565; 0.5625 0.7795 0.2356", "Zr": "0.2927 0.5442 0.7069; 0.7347 0.4670 0.6206; 0.2695 0.5329 0.5340; 0.7316 0.4676 0.4483; 0.2761 0.5342 0.3614; 0.7562 0.4778 0.2787", "Hf": "0.7046 0.0275 0.7045; 0.2656 0.9672 0.6199; 0.7257 0.0337 0.5342; 0.2697 0.9644 0.4485; 0.7304 0.0353 0.3639; 0.2586 0.9529 0.2799"}}, "notes_on_the_results": {"doubts": ["The bare film leaves this phase, so the energy of the change from it includes that, and is only rough. "]}, "run_times": ["a crystal's r²SCAN+rVV10 relaxation in VASP, with steps from PET-MAD, 2 runs (12 atoms): 219 to 255 s each on 16 vCPUs (AMD EPYC).", "a crystal's r²SCAN+rVV10 relaxation in VASP, with steps from PET-MAD (12 atoms): 668 s on 8 vCPUs (AMD EPYC).", "a search of the faces with the learned potential PET-MAD, 5 runs (36 to 39 atoms): 179 to 329 s each on 16 vCPUs (AMD EPYC, Intel Xeon).", "a film's r²SCAN+rVV10 relaxation in VASP, with steps from PET-MAD, 11 runs (36 to 39 atoms): 357 to 2,607 s each on 16 vCPUs (AMD EPYC, Intel Xeon).", "relaxations with the learned potential PET-MAD, 3 runs (36 to 39 atoms): 28 to 66 s each on 8 vCPUs (Intel Xeon).", "a film's single points in VASP, in r²SCAN+rVV10, r²SCAN, PBEsol and the LDA, with Bader's charges by critic2, 2 runs (36 to 39 atoms): 496 to 712 s each on 16 vCPUs (AMD EPYC).", "a film's one-shot HSE06 single point in VASP, after one in r²SCAN+rVV10, 2 runs (36 to 39 atoms): 358 to 491 s each on 16 vCPUs (AMD EPYC).", "a film's HSE06 single point in VASP, after one in r²SCAN+rVV10, 2 runs (36 to 39 atoms): 1,794 to 2,367 s each on 32 vCPUs (AMD EPYC, Intel Xeon).", "a crystal's single points in VASP, in r²SCAN+rVV10, r²SCAN, PBEsol and the LDA, with Bader's charges by critic2, 2 runs (12 atoms): 182 to 192 s each on 8 vCPUs (AMD EPYC).", "a crystal's one-shot HSE06 single point in VASP, after one in r²SCAN+rVV10, 4 runs (12 atoms): 89 to 210 s each on 8 vCPUs (AMD EPYC).", "a crystal's HSE06 single point in VASP, after one in r²SCAN+rVV10, 2 runs (12 atoms): 576 to 1,099 s each on 16 vCPUs (AMD EPYC, Intel Xeon).", "a crystal's single points in VASP, in r²SCAN+rVV10, r²SCAN, PBEsol and the LDA, with Bader's charges by critic2, 2 runs (12 atoms): 215 to 322 s each on 16 vCPUs (AMD EPYC).", "a crystal's HSE06 single point in VASP, after one in r²SCAN+rVV10, 2 runs (12 atoms): 929 to 1,308 s each on 32 vCPUs (AMD EPYC).", "a film's relaxation in VASP, with steps from PET-MAD, with no result, 2 runs: 2,334 to 2,460 s each on 16 vCPUs (AMD EPYC).", "a molecule's r²SCAN+rVV10 relaxation in VASP, and its single points in the other functionals (3 atoms): 457 s on 16 vCPUs (AMD EPYC)."]}